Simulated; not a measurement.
{"material": "amorphous Sn₇₅W₁₃In₁₂ oxide", "nominal_atomic_percent": {"In": 3.91, "O": 67.43, "Sn": 24.43, "W": 4.23}, "how_its_cells_were_made": "The learned potential PET-MAD-S 1.6 cooled 6 melts of about 99 atoms (starting temperature 3400 to 3800 K) at 76 to 83 K/ps, with its pressure corrected to DFT's, to 45% of their starting temperature, and then to 300 K in a few ps. VASP, in r²SCAN+rVV10 without spin, then relaxed each glass's atoms and volume at 0 K. Springs kept the hot anions from pairing. So fast a quench leaves more disorder than a real glass has, and the composition may really crystallise or unmix.", "cell": "Number 2 of 6. One cell's values scatter about the glass's.", "atoms_in_the_cell": {"In": 4, "O": 66, "Sn": 24, "W": 4}, "structure": {"method": "A learned potential's quench, last relaxed in r²SCAN+rVV10 by our DFT code.", "cubic_cell_side_angstrom": 10.753, "positions_angstrom": {"In": [[8.36, 6.91, 9.7], [3.83, 6.76, 5.0], [1.8, 2.31, 5.26], [6.14, 4.38, 10.12]], "O": [[0.82, 9.54, 4.01], [5.87, 3.98, 6.4], [8.07, 8.67, 6.38], [1.56, 4.12, 4.22], [6.76, 4.08, 3.7], [8.92, 0.27, 10.45], [1.29, 0.87, 10.45], [10.68, 10.7, 8.47], [1.39, 8.13, 1.73], [9.61, 2.71, 1.06], [4.21, 7.78, 3.18], [3.27, 3.68, 6.34], [4.13, 5.02, 3.91], [0.76, 5.48, 2.14], [9.73, 7.25, 3.94], [6.45, 0.27, 10.56], [7.1, 2.68, 9.23], [10.5, 3.39, 9.38], [0.5, 2.67, 6.92], [7.18, 6.94, 2.84], [3.99, 1.43, 0.08], [4.76, 9.2, 6.82], [8.9, 5.43, 0.49], [8.41, 9.4, 3.7], [10.7, 8.38, 6.9], [9.4, 8.59, 0.91], [7.97, 0.43, 7.49], [10.22, 4.79, 5.67], [6.72, 2.01, 5.15], [5.74, 7.41, 8.44], [2.38, 8.31, 7.31], [1.0, 5.98, 10.38], [3.09, 9.7, 4.99], [6.91, 3.35, 1.04], [3.85, 8.26, 0.65], [4.12, 9.6, 9.34], [1.68, 3.41, 0.98], [10.13, 10.58, 6.0], [5.9, 5.63, 1.04], [1.84, 7.05, 4.4], [5.96, 10.23, 4.59], [9.24, 4.59, 3.26], [5.12, 1.21, 7.38], [9.12, 1.85, 4.23], [6.91, 7.95, 0.06], [10.7, 10.55, 1.76], [9.08, 8.83, 8.97], [4.51, 4.63, 8.97], [3.0, 7.02, 9.34], [1.27, 1.68, 3.16], [4.03, 6.2, 7.02], [1.48, 5.42, 7.65], [5.86, 7.2, 5.45], [5.91, 9.52, 1.82], [3.85, 2.89, 2.47], [1.08, 8.5, 9.95], [8.51, 3.26, 6.88], [3.21, 5.87, 1.2], [7.91, 5.82, 5.75], [7.28, 5.41, 8.66], [8.0, 0.72, 2.07], [2.44, 3.1, 8.82], [2.12, 0.62, 6.79], [3.16, 10.5, 1.96], [9.9, 6.16, 8.43], [3.84, 1.74, 4.77]], "Sn": [[7.61, 5.02, 2.08], [10.7, 4.39, 0.45], [6.24, 5.9, 7.0], [2.55, 1.64, 1.41], [10.14, 1.54, 2.55], [4.61, 10.37, 0.42], [0.86, 7.27, 8.31], [0.27, 5.71, 4.09], [10.19, 4.3, 7.61], [7.73, 7.58, 4.69], [4.54, 0.17, 5.81], [7.66, 9.69, 0.72], [8.39, 3.91, 4.97], [5.55, 7.5, 1.67], [5.06, 3.34, 4.5], [7.8, 1.84, 0.16], [2.61, 8.98, 3.17], [2.63, 4.46, 2.55], [7.53, 0.47, 4.05], [10.18, 8.82, 2.78], [1.29, 9.64, 6.04], [6.81, 2.19, 7.3], [1.1, 1.6, 8.51], [10.68, 10.07, 10.44]], "W": [[3.09, 4.49, 7.88], [9.12, 9.81, 7.32], [4.18, 8.25, 8.19], [2.28, 7.15, 0.35]]}}, "density": {"method": "The volume that VASP's r²SCAN+rVV10 gave after the learned potential's quench.", "known_error": "It was 4% from the measured density (root mean square) in 45 oxide glasses and dense films.", "g_per_cm3": 6.81}, "thermal_conductivity": {"method": "Calculated by the harmonic theory of Allen and Feldman, in r²SCAN+rVV10 without spin, by our plane-wave PAW DFT code. That relaxed the cell's atoms again at its volume, to 0.003 eV/Å, and found its force constants by perturbation theory, at 500 eV and Γ. They were interpolated to 4×4×4 wavevectors, with the long-ranged forces of the Born charges. A mode's diffusivity sums its couplings to the others by the heat flux, and we gave that sum's delta function a Gaussian's standard deviation of 1.1 meV, which is four spacings of the lower half of the modes. The modes have Bose–Einstein statistics, and the structure is frozen at every temperature. Anharmonicity, the long free paths of sound waves, any electrons' heat and a film's interfaces are left out.", "known_error": "It usually reads low, and it failed its check on films. For about 55 bulk oxide glasses at room temperature, it gave a median 0.8 of the measured value, and 0.65 to 1.1 for eight in ten. About a quarter of those were measured as diffusivities, which we multiplied by our own heat capacities. For 19 oxide and nitride films the median was 0.8 too, but that range was 0.5 to 1.6, and it predicted the changes between one laboratory's films no better than assuming none. In–Zn and In–Ga–Zn oxides read 0.45 to 0.75, and no oxide of Hf or Zr could be checked. Other temperatures are nearly unchecked, and the cold values can be much lower still, as Si₃N₄'s was at 100 K.", "at_300_k_w_per_m_k": 0.791, "along_x_y_and_z_at_300_k_w_per_m_k": [0.762, 0.794, 0.818], "by_temperature_w_per_m_k": {"100 K": 0.424, "150 K": 0.568, "200 K": 0.669, "250 K": 0.741, "300 K": 0.791, "400 K": 0.854, "500 K": 0.89, "600 K": 0.911}}, "dielectric_response": {"method": "Perturbation theory in r²SCAN+rVV10 by our DFT code, on a shifted 2×2×2 mesh, with the ions' part from the harmonic modes at Γ. One soft mode can dominate that part in a cell.", "known_error": "These weren't themselves checked against measurements. In 356 oxide cells both constants were a median 2% above those of a method in VASP, whose static constant erred by about 25% against measured oxides. That one was 1.6 to 1.8 times too high for five of nine films with much La or Zr, and only 0.4 to 0.6 of the four highest measured constants, those of Nb₂O₅, SrTa₂O₆, LaLuO₃ and a bismuth borate.", "electronic_dielectric_constant": 4.41, "static_dielectric_constant": 16.8, "mean_born_charges_e": {"In": 3.52, "O": -2.13, "Sn": 4.26, "W": 6.11}}, "run_times": ["r²SCAN+rVV10 relaxation, perturbation theory with a field and Allen–Feldman sums in our DFT code (98 atoms): 752 s on 16 vCPUs (AMD EPYC)."]}